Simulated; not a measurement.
{"material": "amorphous SiO₂/largely crystalline HfO₂ with an oxide layer of 50% Ca and 50% Mg, at 10.9×10¹⁴ cations/cm²", "family": "thinner and thicker dipole layers between amorphous silica and largely crystalline hafnia", "design": {"dopant": "Ca", "codopant": "Mg", "share": 50, "cations": 12}, "added_cations_1e14_per_cm2": {"Ca": 5.44, "Mg": 5.44}, "method": "Learned potentials made this structure. NEP89 quenched the two films, and PET-MAD relaxed them, and then, with every mass set to 25 u, melted the middle of the stack at 5000 K, held it at 3200 K for 4.5 ps, cooled it to 1400 K in 9 ps and then to 100 K, and relaxed it. r²SCAN at 500 eV (PAW, Γ point, dipole correction) then relaxed it for up to 12 steps, towards 0.12 eV/Å. Atoms tagged 0 stayed where the potentials put them, and those tagged 2 moved as one body. The undoped stacks' and crystalline oxides' values were calculated beforehand in the DFT code, with the same PAW files. A threshold shift is the vacuum step of a blank, which is the same stack with a layer of HfO₂, less this stack's. The blank's layer has as many cations as this one. What HSE06 adds to the blank is taken from a blank with eight. No cell was tested for whether bonds still join the silica to the hafnia.", "check_against_measurements": "At this dose the method failed its check. With La, Al and Y, mean shifts from the blank were 0.37 V off, where predicting no shift gives 0.29, though the three came out in the measured order. From the stack with no layer, which wasn't the check's zero, they were 0.20 V off. The measured values were interpolated or scaled from other doses, and the other elements and quantities are unchecked at this one. No measured shift was compared for Ca. Measured with Mg alone, in other stacks: −0.2 V (Ritzenthaler et al., ICICDT 2015) and −0.5 V (Sato et al., VLSI Symposium 2008), both at unknown doses.", "limits": "There is no silicon channel, gate metal or fixed charge, and the layer was put at the interface by hand. The potentials have no explicit long-range electrostatics. PET-MAD's energies favour large dipoles more than r²SCAN's do, so it probably exaggerates differences between layers. The slab's free faces can set its gap. The melt's height is fixed by an assumed volume for each oxide, which the added thickness mostly repeats.", "note": "This is one small glass. Its step scatters from glass to glass by 0.6 to 1.2 V, depending on the layer, so only the mean of many is a prediction. A state's shares are as the DFT code divides it among the atoms, and another division would give other shares.", "zero_of_the_shifts": "The blank only adds HfO₂ to HfO₂, which should shift nothing, yet its vacuum step lies 0.41 ± 0.05 V from that of the stack with no layer, for an unknown cause. So the zero of these shifts is unsure by about that much, and those from the blank were mostly more negative than the measured ones.", "threshold_shift_of_all_cells_V": {"mean": -1.0, "standard_error": 0.08, "cells": 127, "mean_from_the_stack_with_no_layer": -0.579}, "r2SCAN": {"vacuum_step_hafnia_less_silica_eV": -0.805, "slab_gap_eV": 3.992, "highest_filled_state_shares": {"O": 0.95, "Si": 0.0, "Hf": 0.03, "Mg": 0.01, "Ca": 0.01}, "lowest_empty_state_shares": {"O": 0.58, "Si": 0.05, "Hf": 0.2, "Mg": 0.09, "Ca": 0.08}, "threshold_shift_V": -1.178, "largest_force_left_eV_per_angstrom": 0.074, "dopants": {"Ca": {"effective_coordination_number": 4.49, "oxygen_bond_angstrom": 2.273, "share_of_its_oxygens_on_Si": 0.67, "share_of_its_oxygens_on_Hf": 0.46}, "Mg": {"effective_coordination_number": 4.48, "oxygen_bond_angstrom": 2.033, "share_of_its_oxygens_on_Si": 0.73, "share_of_its_oxygens_on_Hf": 0.41}}, "Si_O_Si_bridges": 37, "oxygens_on_one_Si": 22, "O_O_bonds": 0}, "structure_from_the_learned_potentials": {"cell_angstrom": [10.5, 10.5, 29.0], "elements": "O Si O O O O O O O O O O O Si Si Si O O Si Si O O O O Si Si O Si Si O Si O Si O O O O Si O Si Si O O O Si O O O O O Si O O O O O O O Si O Si O Si O O Si Si Si Si O O O Hf O O Hf Hf O O O O O O O O O O O O Hf O O O Hf O Hf O O O O O O Hf O Hf O O Hf Hf Hf O O Hf O O O Hf Hf O O O O Hf O Hf Hf O Hf O Hf O Hf O O Hf Hf O O O Hf O O O Hf Mg O Ca O Ca Mg O Ca O O O O Mg Mg Mg O O Ca Mg Ca O O Ca O", "tags": "011001110001000011001101111100011001001110000010100101100001111000110011111211222221112122211112112122211122112122221122112121221122211222111212111111111111111111111111", "positions_angstrom": [[9.02, 7.674, 6.04], [8.136, 0.072, 11.597], [3.294, 7.751, 10.688], [6.569, 7.898, 8.65], [5.704, 0.952, 7.692], [3.588, 7.74, 13.323], [6.778, 4.0, 11.753], [2.574, 1.392, 10.001], [7.184, 9.766, 6.102], [5.627, 4.313, 5.474], [6.888, 3.154, 7.359], [1.916, 4.676, 10.484], [9.786, 10.264, 6.0], [10.114, 6.482, 6.378], [3.222, 9.884, 6.32], [6.782, 3.162, 5.731], [7.691, 1.626, 11.643], [3.616, 2.163, 16.329], [4.653, 4.762, 6.74], [9.652, 3.538, 6.015], [5.744, 6.058, 10.421], [1.54, 9.326, 9.599], [3.261, 10.345, 7.872], [5.754, 2.601, 9.79], [5.747, 5.301, 11.913], [2.03, 7.75, 9.706], [1.577, 9.104, 12.394], [0.41, 0.189, 15.692], [9.175, 4.836, 8.637], [6.327, 1.685, 5.24], [5.993, 0.391, 6.168], [8.667, 7.939, 10.472], [3.13, 8.604, 12.072], [0.166, 2.249, 5.873], [3.303, 5.57, 6.315], [0.395, 5.441, 12.593], [5.41, 5.811, 7.706], [2.508, 6.942, 6.732], [4.115, 9.899, 11.861], [6.379, 2.501, 11.334], [7.803, 8.754, 9.36], [2.224, 7.022, 8.325], [3.272, 8.268, 6.24], [9.987, 6.098, 7.97], [8.67, 9.215, 6.531], [1.891, 0.118, 5.699], [9.751, 10.473, 11.641], [4.352, 3.371, 7.576], [2.737, 1.52, 12.875], [10.084, 5.055, 5.568], [0.534, 0.724, 6.402], [9.813, 4.736, 10.145], [1.067, 7.062, 6.021], [1.406, 3.913, 14.678], [4.39, 4.659, 12.422], [8.748, 9.251, 8.152], [8.274, 3.358, 5.159], [9.363, 3.619, 7.598], [5.638, 2.512, 8.165], [0.843, 6.258, 15.301], [4.148, 0.693, 12.844], [6.558, 6.34, 12.929], [0.613, 5.384, 10.951], [4.597, 10.316, 5.6], [0.81, 0.624, 8.032], [6.348, 6.304, 8.906], [0.361, 5.085, 14.22], [5.378, 5.109, 16.721], [2.168, 0.381, 8.922], [7.698, 5.417, 8.901], [7.338, 10.045, 10.248], [0.768, 7.034, 10.508], [8.689, 9.144, 14.626], [7.265, 8.405, 15.733], [7.123, 8.904, 20.298], [1.957, 0.828, 23.408], [1.764, 10.05, 19.705], [0.222, 8.766, 20.234], [3.706, 7.227, 23.84], [3.706, 10.034, 23.781], [7.205, 10.036, 23.789], [7.208, 1.977, 23.839], [3.707, 4.784, 23.786], [9.076, 3.379, 18.242], [5.522, 3.898, 17.881], [3.752, 6.335, 19.927], [8.947, 4.831, 21.832], [8.973, 7.478, 13.731], [8.956, 7.552, 22.025], [8.956, 0.83, 23.411], [5.455, 10.079, 21.827], [5.686, 8.671, 18.22], [2.331, 6.343, 17.819], [5.542, 10.204, 19.57], [2.181, 1.475, 19.237], [1.957, 6.079, 23.413], [0.1, 5.945, 19.319], [5.152, 1.861, 12.198], [8.946, 10.08, 21.827], [4.133, 4.931, 15.762], [7.204, 4.786, 23.794], [5.456, 4.83, 21.832], [5.458, 0.829, 23.412], [3.765, 3.771, 20.011], [5.356, 5.108, 19.727], [3.69, 9.125, 20.094], [3.706, 1.975, 23.838], [0.207, 3.415, 22.313], [0.425, 2.352, 18.59], [2.046, 5.18, 19.567], [1.954, 4.826, 21.83], [10.356, 0.614, 19.402], [3.708, 8.664, 22.31], [1.957, 2.3, 22.021], [5.457, 7.552, 22.027], [1.954, 10.075, 21.826], [3.652, 7.953, 18.105], [8.979, 4.841, 19.729], [0.204, 10.034, 23.778], [0.208, 7.227, 23.838], [4.125, 0.162, 18.025], [0.252, 3.568, 20.226], [0.207, 8.664, 22.309], [7.273, 2.136, 16.447], [7.207, 3.42, 22.316], [8.903, 9.657, 19.676], [7.208, 7.228, 23.841], [3.707, 3.416, 22.312], [7.176, 3.697, 20.172], [7.173, 2.378, 18.326], [0.208, 1.975, 23.838], [8.955, 6.081, 23.416], [5.459, 2.302, 22.027], [7.392, 6.013, 19.109], [7.061, 7.436, 17.621], [5.458, 6.08, 23.417], [8.957, 2.304, 22.025], [0.206, 4.785, 23.784], [1.908, 3.763, 18.022], [3.79, 2.237, 18.256], [7.586, 0.502, 18.909], [1.957, 7.549, 22.023], [3.807, 8.459, 16.167], [7.206, 8.669, 22.313], [3.681, 0.172, 16.045], [9.318, 4.651, 14.557], [3.294, 3.185, 10.945], [4.664, 0.197, 14.284], [5.29, 8.467, 14.465], [2.173, 4.959, 16.346], [0.175, 1.392, 16.74], [9.11, 2.634, 15.473], [7.585, 9.628, 12.867], [6.795, 5.687, 16.119], [5.466, 1.73, 19.329], [5.129, 6.306, 17.832], [0.017, 8.832, 10.968], [7.808, 7.611, 12.147], [1.002, 0.459, 12.893], [1.879, 10.467, 15.126], [1.863, 8.972, 18.071], [0.294, 7.45, 17.617], [7.855, 5.897, 14.443], [1.972, 8.134, 14.789], [8.761, 8.299, 18.17], [9.919, 0.55, 14.384], [3.569, 3.261, 14.313], [10.282, 9.176, 15.958]]}, "structure_after_r2SCAN": {"cell_angstrom": [10.5, 10.5, 29.0], "elements": "O Si O O O O O O O O O O O Si Si Si O O Si Si O O O O Si Si O Si Si O Si O Si O O O O Si O Si Si O O O Si O O O O O Si O O O O O O O Si O Si O Si O O Si Si Si Si O O O Hf O O Hf Hf O O O O O O O O O O O O Hf O O O Hf O Hf O O O O O O Hf O Hf O O Hf Hf Hf O O Hf O O O Hf Hf O O O O Hf O Hf Hf O Hf O Hf O Hf O O Hf Hf O O O Hf O O O Hf Mg O Ca O Ca Mg O Ca O O O O Mg Mg Mg O O Ca Mg Ca O O Ca O", "tags": "011001110001000011001101111100011001001110000010100101100001111000110011111211222221112122211112112122211122112122221122112121221122211222111212111111111111111111111111", "positions_angstrom": [[9.02, 7.674, 6.04], [8.072, 0.25, 11.441], [3.198, 7.831, 10.732], [6.569, 7.898, 8.65], [5.704, 0.952, 7.692], [3.312, 7.889, 13.366], [6.698, 4.132, 11.78], [2.594, 1.445, 9.942], [7.184, 9.766, 6.102], [5.627, 4.313, 5.474], [6.888, 3.154, 7.359], [1.835, 4.82, 10.69], [9.786, 10.264, 6.0], [10.114, 6.482, 6.378], [3.222, 9.884, 6.32], [6.782, 3.162, 5.731], [7.678, 1.813, 11.507], [3.228, 2.568, 16.164], [4.653, 4.762, 6.74], [9.652, 3.538, 6.015], [5.65, 6.084, 10.358], [1.531, 9.372, 9.564], [3.261, 10.345, 7.872], [5.723, 2.72, 9.763], [5.639, 5.415, 11.876], [1.986, 7.79, 9.686], [1.42, 9.294, 12.318], [0.047, 0.608, 15.488], [9.175, 4.836, 8.637], [6.327, 1.685, 5.24], [5.993, 0.391, 6.168], [8.573, 8.052, 10.505], [2.965, 8.741, 12.075], [0.166, 2.249, 5.873], [3.303, 5.57, 6.315], [0.053, 5.773, 12.527], [5.41, 5.811, 7.706], [2.508, 6.942, 6.732], [3.975, 10.025, 11.912], [6.327, 2.645, 11.304], [7.752, 8.819, 9.336], [2.224, 7.022, 8.325], [3.272, 8.268, 6.24], [9.987, 6.098, 7.97], [8.67, 9.215, 6.531], [1.891, 0.118, 5.699], [9.679, 10.627, 11.484], [4.352, 3.371, 7.576], [2.629, 1.783, 12.703], [10.084, 5.055, 5.568], [0.534, 0.724, 6.402], [9.793, 4.734, 10.134], [1.067, 7.062, 6.021], [1.094, 4.28, 14.561], [4.282, 4.754, 12.35], [8.748, 9.251, 8.152], [8.274, 3.358, 5.159], [9.363, 3.619, 7.598], [5.638, 2.512, 8.165], [0.47, 6.626, 15.187], [4.008, 0.914, 12.783], [6.37, 6.525, 12.842], [0.48, 5.529, 10.967], [4.597, 10.316, 5.6], [0.81, 0.624, 8.032], [6.348, 6.304, 8.906], [0.024, 5.424, 14.145], [4.982, 5.601, 16.562], [2.168, 0.381, 8.922], [7.698, 5.417, 8.901], [7.287, 10.187, 10.1], [0.661, 7.134, 10.415], [8.366, 9.503, 14.541], [6.898, 8.906, 15.651], [6.705, 9.401, 20.088], [1.53, 1.336, 23.201], [1.356, 10.563, 19.503], [-0.195, 9.278, 20.023], [3.28, 7.735, 23.633], [3.279, 10.542, 23.574], [6.778, 10.544, 23.581], [6.781, 2.486, 23.632], [3.28, 5.293, 23.579], [8.65, 3.855, 18.034], [5.115, 4.388, 17.704], [3.336, 6.81, 19.766], [8.52, 5.339, 21.625], [8.669, 7.775, 13.79], [8.529, 8.061, 21.818], [8.529, 1.339, 23.204], [5.028, 10.587, 21.62], [5.25, 9.173, 18.045], [1.918, 6.818, 17.666], [5.127, 10.709, 19.394], [1.738, 1.992, 19.064], [1.53, 6.587, 23.206], [-0.318, 6.411, 19.161], [5.112, 1.947, 12.111], [8.519, 10.588, 21.619], [3.758, 5.393, 15.586], [6.778, 5.295, 23.587], [5.029, 5.339, 21.624], [5.031, 1.338, 23.205], [3.342, 4.254, 19.814], [4.945, 5.595, 19.546], [3.26, 9.582, 19.926], [3.28, 2.483, 23.631], [-0.219, 3.924, 22.106], [-0.002, 2.843, 18.363], [1.633, 5.648, 19.39], [1.528, 5.335, 21.623], [9.93, 1.116, 19.172], [3.282, 9.173, 22.102], [1.531, 2.808, 21.814], [5.03, 8.06, 21.82], [1.527, 10.584, 21.618], [3.232, 8.431, 17.997], [8.561, 5.305, 19.533], [-0.222, 10.543, 23.571], [-0.219, 7.735, 23.631], [3.634, 0.623, 17.929], [-0.178, 4.036, 20.017], [-0.22, 9.172, 22.101], [6.808, 2.655, 16.234], [6.78, 3.929, 22.108], [8.488, 10.175, 19.48], [6.781, 7.737, 23.634], [3.281, 3.924, 22.105], [6.759, 4.168, 19.971], [6.75, 2.869, 18.118], [-0.218, 2.484, 23.63], [8.529, 6.589, 23.209], [5.032, 2.811, 21.819], [6.966, 6.495, 18.967], [6.652, 7.944, 17.517], [5.031, 6.588, 23.209], [8.53, 2.812, 21.817], [-0.221, 5.293, 23.576], [1.51, 4.231, 17.828], [3.354, 2.713, 18.086], [7.152, 0.986, 18.676], [1.53, 8.058, 21.816], [3.384, 8.929, 16.056], [6.78, 9.178, 22.105], [3.3, 0.572, 15.923], [8.994, 4.956, 14.472], [3.255, 3.305, 10.804], [4.432, 0.498, 14.269], [4.939, 8.778, 14.483], [1.816, 5.405, 16.198], [-0.193, 1.825, 16.516], [8.654, 2.919, 15.203], [7.434, 9.872, 12.695], [6.408, 6.194, 16.002], [5.046, 2.221, 19.131], [4.704, 6.795, 17.664], [-0.066, 8.943, 10.911], [7.617, 7.84, 12.141], [0.885, 0.702, 12.776], [1.5, 10.896, 14.853], [1.455, 9.463, 17.886], [-0.105, 7.939, 17.529], [7.559, 6.204, 14.418], [1.612, 8.489, 14.703], [8.364, 8.786, 18.009], [9.513, 0.906, 14.209], [3.222, 3.646, 14.172], [9.982, 9.585, 15.821]]}, "run_times": ["melt and quench of 2 cells with the learned potential PET-MAD, 64 runs (168 atoms): 3,122 to 6,261 s each on 4 vCPUs (AMD EPYC, Intel Xeon).", "r²SCAN relaxation, 127 runs (168 atoms): 114 to 1,164 s each on 16 vCPUs (AMD EPYC, Intel Xeon).", "HSE06 single point, 4 runs (168 atoms): 612 to 856 s each on 16 vCPUs (AMD EPYC, Intel Xeon)."]}